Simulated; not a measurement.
{"formula": "CaCuP2O7", "space_group": "P2_1/c", "property": "vacancy", "of": {"defect": "O vacancy", "site": ["O", "4e", 0.498, 0.6496, 0.1547], "charge": 0}, "method": {"name": "r²SCAN supercell, relaxed in a fixed cell", "program": "dft", "known_error": "In 25 pure metals the vacancy's energy was 0.3 eV from the measured one on average and up to 1.1 eV off, and O's in twelve oxides 0.8 eV and up to 1.9; no alloy or metallic compound was checked, and of magnetic compounds only two oxides, whose O vacancies were 0.3 and 0.9 eV too high."}, "notes": ["It is in an antiferromagnetic supercell of 88 atoms that repeats every 9.6 Å.", "In the compound the chemical potential of O is at most its element's, and wherever it is lower, the vacancy costs less by as much.", "Only the neutral defect was calculated, though in a crystal with a gap a charged one may cost less.", "An element's sites are numbered in the order in which the structure lists them.", "The remaining notes are on the crystal's structure and ground state.", "r²SCAN can choose the wrong magnetic order, or give one to a crystal that really has none."], "caution": "The crystal's structure or ground state is in some doubt; see the notes after the results.", "structure": {"cell": {"a": 5.233, "b": 8.035, "c": 13.256, "beta": 111.72}, "sites": [["Ca", "4e", 0.0126, 0.1786, 0.2242], ["Cu", "4e", 0.3163, 0.64, 0.6109], ["P", "4e", 0.3265, 0.2011, 0.0148], ["P", "4e", 0.4108, 0.0277, 0.6643], ["O", "4e", 0.1158, 0.1851, 0.9018], ["O", "4e", 0.1782, 0.0434, 0.7054], ["O", "4e", 0.2517, 0.1021, 0.0995], ["O", "4e", 0.3108, 0.1059, 0.5455], ["O", "4e", 0.3303, 0.6229, 0.7657], ["O", "4e", 0.3738, 0.6653, 0.4716], ["O", "4e", 0.498, 0.6496, 0.1547]], "relaxed_in": "r²SCAN", "starting_structure": "a measured one from the Crystallography Open Database"}, "values": {"formation_energy_with_its_atom_put_in_its_element_eV": 3.92, "the_same_with_no_atom_moved_eV": 4.79, "element_as": "O₂ molecules", "change_of_net_moment_muB": 0.0}, "ground_state": {"method": "r²SCAN", "program": "dft", "energy_above_hull_meV_per_atom": 0, "magnetic_order": "antiferromagnetic"}, "notes_on_the_results": {"notes": ["Of the sites that DFT relaxed, the cheapest is O7.", "Relaxing moves the nearest atom, P, by 0.25 Å inwards. The distances that shorten by 0.4 Å or more, to under 3.6 Å, are 1 Cu–P from 3.19 to 2.40 Å, 1 Cu–O from 3.64 to 3.17 Å, 1 Cu–O from 3.84 to 3.34 Å, 1 Cu–O from 4.35 to 3.45 Å, 1 O–P from 3.60 to 3.12 Å and 1 O–P from 3.83 to 3.35 Å.", "The crystal's gap in r²SCAN is 1.57 eV, and the vacancy leaves 1.0 electrons in it, about 0.4 eV above the valence band. Further filled levels lie up to about 0.1 eV above the valence band.", "One Ca lies 7.6 Å away, about as far as the supercell reaches, yet its bond to one O, which is 6.6 Å from the defect, goes from 2.64 to 2.76 Å. So the distortion may be that of the defect and its copies together, and a lone one's may differ. A learned potential (PET-OMat) gave DFT its first guesses, and found no other low minimum by pushing the atoms around this vacancy. From the undistorted crystal, DFT reached the same energy. Also relaxed: O4, 0.15 eV higher (its largest move is O's 0.61 Å and its shortest new contact is P–P at 2.26 Å); O5, 0.32 eV higher (its largest move is O's 0.37 Å, its shortest new contact is Cu–P at 2.40 Å and its highest filled level lies about 0.5 eV above the valence band); O1, 0.48 eV higher (its largest move is Ca's 0.22 Å and its highest filled level lies about 0.5 eV above the valence band); O6, 0.53 eV higher; O3, 0.62 eV higher. A further site was relaxed only with that potential, which puts O2 higher, though it can misrank them.", "The remaining notes are on the crystal's structure and ground state.", "Learned potentials relaxed some other structures of this formula and put them higher, and DFT didn't calculate them, so one may still be lower.", "Without a U, the gap in r²SCAN of a compound with moments on an open d shell can be several times too narrow."]}, "run_times": {"this_property": ["The learned potential PET-OMat, relaxations of a supercell with a vacancy (87 atoms, 7 defect positions): 4.6 min on 16 vCPUs (AMD EPYC).", "r²SCAN relaxation in a fixed cell, 12 runs (8 k-points, spin-polarised): from 72 s (88 atoms, 6 steps) to 2.0 min (87 atoms, 8 steps) on 16 vCPUs (AMD EPYC), summing to 19 min.", "r²SCAN single point, 10 runs (spin-polarised): from 19 s (44 atoms, 16 k-points) to 86 s (87 atoms, 18 k-points) on 16 vCPUs, summing to 8.3 min.", "Together these used 8.6 vCPU-hours.", "Its runs, timed or not, include those on the perfect crystal, but not any shared ones behind its element's energy."]}}